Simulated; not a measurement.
{"formula": "Ca4Ni2RhC5", "space_group": "C2/m", "property": "electric field gradients and quadrupole couplings", "method": {"name": "r²SCAN", "program": "our DFT code", "known_error": "In our tests on 74 crystals, 83 quadrupole couplings of various elements lay typically 10% from the measured ones, and within 25% four times in five, though small ones can be far off."}, "notes": ["The gradients are for atoms at rest. Vzz is the tensor's principal value of largest size. A coupling is the size of eQVzz/h, for the isotope's tabulated quadrupole moment Q (Stone, IAEA, INDC(NDS)-0833, 2021). A site's number counts its element's sites in the structure's order.", "The gradient at Ni is less sure than the known error says. In our repeats of gradients over 0.3 × 10²¹ V/m² that passed our other checks, our DFT code's and VASP's sizes differed by over a quarter at 17 of 48 sites of Ni and 12 of 44 of Ir, against 4% of all others."], "caution": "Some of these results are doubtful; see the notes after them.", "values": {"sites": {"Ca1": {"Vzz_1e21_V_per_m2": -2.44, "asymmetry": 0.89, "Vzz_axis": "at 54° to its shortest bond (to C)", "isotope": "43Ca", "quadrupole_coupling_size_MHz": 2.4, "highest_NQR_line_MHz": 0.471}, "Ca2": {"Vzz_1e21_V_per_m2": -3.13, "asymmetry": 0.83, "Vzz_axis": "towards a neighbouring C", "isotope": "43Ca", "quadrupole_coupling_size_MHz": 3.09, "highest_NQR_line_MHz": 0.613}, "Ni": {"Vzz_1e21_V_per_m2": 10.0, "asymmetry": 0.02, "isotope": "61Ni", "quadrupole_coupling_size_MHz": 39.2, "highest_NQR_line_MHz": 19.6}, "Rh": {"Vzz_1e21_V_per_m2": 19.5, "asymmetry": 0.74}, "C1": {"Vzz_1e21_V_per_m2": 3.79, "asymmetry": 0.32}, "C2": {"Vzz_1e21_V_per_m2": -4.65, "asymmetry": 0.1}, "C3": {"Vzz_1e21_V_per_m2": -5.52, "asymmetry": 0.03}}}, "structure": {"cell": {"a": 11.033, "b": 3.918, "c": 9.66, "beta": 113.18}, "sites": [["Ca", "4i", 0.0991, 0, 0.3938], ["Ca", "4i", 0.2526, 0, 0.8365], ["Ni", "4i", 0.4577, 0, 0.1651], ["Rh", "2a", 0, 0, 0], ["C", "2b", 0, 0.5, 0], ["C", "4i", 0.3263, 0, 0.3908], ["C", "4i", 0.3967, 0, 0.3113]], "relaxed_in": "r²SCAN", "starting_structure": "a calculated one, made by putting other elements into a structure from the Materials Project or the Crystallography Open Database and relaxing it with the learned potential PET-OMat"}, "ground_state": {"method": "r²SCAN", "program": "our DFT code", "energy_above_hull_meV_per_atom": 20, "magnetic_order": "none"}, "notes_on_the_results": {"notes": ["At Ni, Rh, C1, C2 and C3, a coarser mesh of k-points may change the gradient by up to a quarter, or by 0.04 × 10²¹ V/m² where it is small.", "Where the asymmetry is near 1, Vzz's sign and axis say little."]}, "run_times": {"this_property": ["Our DFT code, r²SCAN single point with electric field gradients, 2 runs (12 atoms): 16 s (540 k-points) and 17 s (1,080 k-points) on 16 vCPUs (AMD EPYC)."]}}